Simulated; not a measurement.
{"material": "amorphous W₆₂N₃₈", "nominal_atomic_percent": {"N": 38, "W": 62}, "how_its_cells_were_made": "The learned potential PET-MAD-S 1.6 cooled 6 melts of about 100 atoms (starting temperature 4000 to 4400 K) at 89 to 97 K/ps, with its pressure corrected to DFT's, to 45% of their starting temperature, and then to 300 K in a few ps. VASP, in r²SCAN at one k-point, without spin, then relaxed each glass's atoms and volume at 0 K. Springs keep nitrogen atoms from pairing while a cell is hot, so a real melt might lose that nitrogen as gas. So fast a quench leaves more disorder than a real glass has, and the composition may really crystallise or unmix.", "cell": "Number 2 of 6. One cell's values scatter about the glass's.", "atoms_in_the_cell": {"N": 38, "W": 62}, "structure": {"method": "A learned potential's quench, relaxed in r²SCAN by VASP.", "cubic_cell_side_angstrom": 10.87, "positions_angstrom": {"N": [[10.58, 6.81, 2.47], [4.91, 7.08, 3.34], [9.9, 9.62, 2.83], [4.24, 1.67, 2.29], [10.51, 5.77, 10.17], [3.89, 10.46, 0.92], [2.45, 7.8, 2.29], [10.53, 1.05, 4.72], [6.28, 2.99, 7.59], [0.22, 4.93, 5.8], [2.05, 0.47, 3.64], [9.39, 8.86, 10.4], [7.95, 6.87, 7.36], [4.87, 3.39, 10.02], [0.88, 10.58, 1.19], [6.88, 6.35, 9.82], [8.61, 4.29, 8.84], [2.4, 9.33, 9.75], [5.37, 10.31, 7.09], [3.03, 4.73, 6.59], [1.08, 8.35, 4.61], [2.24, 4.97, 1.21], [9.18, 1.92, 10.2], [7.74, 9.53, 8.34], [4.27, 0.73, 9.16], [2.42, 6.16, 8.97], [6.18, 4.48, 5.27], [0.91, 1.1, 7.45], [2.65, 7.72, 6.62], [5.36, 8.4, 9.07], [4.98, 9.8, 4.43], [7.38, 9.04, 5.67], [1.86, 2.79, 5.12], [9.08, 2.57, 6.42], [10.63, 7.28, 6.86], [5.33, 1.85, 5.02], [10.28, 9.81, 7.96], [7.7, 0.8, 5.04]], "W": [[5.82, 3.89, 0.94], [5.11, 7.08, 10.74], [4.53, 3.95, 7.89], [1.43, 6.09, 7.08], [3.5, 4.95, 10.27], [0.59, 2.45, 3.45], [1.42, 3.11, 0.6], [2.38, 10.85, 8.38], [6.05, 10.64, 9.09], [1.05, 4.7, 9.31], [1.91, 4.91, 4.62], [9.04, 8.62, 6.76], [5.8, 7.94, 4.91], [7.5, 8.27, 9.92], [2.36, 0.91, 1.75], [0.22, 1.89, 9.2], [3.39, 7.94, 8.6], [8.53, 3.35, 2.34], [0.4, 9.66, 10.31], [10.38, 1.21, 0.93], [7.26, 10.83, 6.71], [0.64, 8.63, 1.86], [9.77, 7.09, 0.55], [6.65, 4.41, 9.27], [10.68, 6.76, 4.78], [1.97, 0.69, 5.65], [2.83, 7.46, 4.34], [6.0, 5.14, 3.34], [6.54, 7.67, 2.19], [1.89, 2.97, 7.21], [9.57, 3.91, 10.81], [10.73, 9.9, 4.66], [3.03, 2.39, 9.46], [9.65, 6.36, 8.39], [4.1, 0.57, 4.09], [3.37, 3.55, 2.47], [3.97, 3.31, 5.14], [7.7, 5.82, 5.58], [7.18, 2.71, 5.67], [7.52, 5.7, 0.8], [3.77, 9.37, 6.21], [3.12, 8.74, 0.61], [6.0, 6.71, 7.94], [7.54, 1.27, 0.62], [9.0, 10.83, 9.34], [0.94, 9.04, 6.87], [3.77, 6.15, 1.98], [6.1, 2.2, 2.92], [0.55, 4.92, 2.42], [4.82, 1.42, 0.3], [9.55, 4.01, 4.78], [5.81, 9.74, 0.77], [10.12, 4.01, 7.42], [8.87, 0.9, 3.37], [8.75, 6.05, 3.13], [9.97, 0.68, 6.66], [4.69, 5.74, 5.86], [8.68, 9.76, 1.26], [4.48, 1.26, 7.03], [8.16, 2.19, 8.27], [6.53, 10.31, 3.1], [8.48, 8.57, 4.04]]}}, "density": {"method": "The volume that VASP's r²SCAN gave after the learned potential's quench.", "known_error": "Against 31 measured amorphous metals it was 3% high on average, and its root-mean-square error in a change was 9%.", "g_per_cm3": 15.4}, "resistivity": {"method": "Calculated by the Kubo–Greenwood formula, in r²SCAN without spin, by our plane-wave PAW DFT code, at 500 eV on a shifted 3×3×3 mesh. The formula's delta function is broadened to a half-width of 0.1 eV at 1/e of its height. The conductivity is averaged over the axes. The structure is VASP's relaxed one, with no thermal motion, so the temperature enters only by the Fermi function. Spin–orbit coupling, localisation beyond the cell, and a real sample's impurities, voids and surfaces are left out.", "known_error": "It narrowly missed our bar on 93 measured amorphous metals with under 40% of Mn, Fe and Co. It was about 10% low on average, and the root-mean-square error of the logarithm was 26% (32% among films), against 53% for one constant. By a split made afterwards, the 71 that are based on transition metals give 21% against 28%, with 83% of clearly different pairs in the right order, where our bar is 85%. All ten that measure over 300 µΩ cm came out at 0.4 to 0.7 of that. Only one of the 93 held nitrogen, and none was a boride or phosphide of an early transition metal.", "at_300_k_microohm_cm": 231.0, "at_other_broadenings_microohm_cm": {"0.05 eV": 243.0, "0.2 eV": 227.0, "0.4 eV": 210.0}, "notes_on_the_results": {"cautions": ["The ten checked alloys that were calculated at over 200 µΩ cm came out at 0.5 to 1.4 of their measured values, and mostly too low."]}}, "density_of_states": {"method": "Our sums over the same levels, in r²SCAN without spin, by our plane-wave PAW DFT code, each broadened by exp(−x²/s²) with s = 0.15 eV, and counting both spins.", "known_error": "It wasn't checked against measurements. A measured Sommerfeld coefficient is larger than the bare one, by the electrons' coupling to vibrations and spins.", "at_the_fermi_level_per_ev_and_atom": 0.41}, "run_times": ["r²SCAN ground state and Kubo–Greenwood sums in our DFT code (100 atoms): 167 s on 16 vCPUs (AMD EPYC)."]}